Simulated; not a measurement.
{"material": "amorphous Ta₀.₇Ho₀.₃O₂.₂ on GaN", "family": "amorphous insulators on GaN and silicon carbide", "design": {"channel": "GaN", "host": "Ta", "guest": "Ho", "share": 0.3, "nitrogen": 0}, "what": "band alignment of amorphous Ta₀.₇Ho₀.₃O₂.₂ on GaN(0001)", "method": "The line-up is the mean of 10 stacks in r²SCAN, and the insulator's edges are the median of 6 vibrating cells in dielectric-dependent PBE0. All were quenched with the learned potential PET-MAD. The channel's edges are HSE06's, with spin–orbit coupling. The code is our DFT code, but for the channel's lattice and spin–orbit shift and the permittivity, which are VASP's. The interfaces are abrupt, with no interlayer. A stack has a gap if r²SCAN gives it over 0.3 eV at its one k-point. The others are averaged in, and the barriers are unsound if they are the majority. The optical permittivity is from r²SCAN in VASP.", "check_against_measurements": {"summary": "Barriers for holes were compared with 18 photoemission values from three groups, mostly of simple oxides on GaN. A change of insulator within one group's values was 0.63 eV off, against 1.03 eV for predicting no change, but among the metal oxides alone it was hardly better than predicting no change. Barriers for electrons failed the same check (1.6 eV off, no better than no change), and oxynitrides, the interface's own dipole and the other properties are unchecked.", "properties": {"barrier for holes": {"bar": "missed, with an error in a change of 0.63 eV, where 0.5 was allowed and predicting no change gives 1.03", "least_change_taken_as_resolved": "0.65 eV"}}, "failed": {"barrier for electrons": "an error in a change of 1.63 eV, against a bar of 0.50 and 1.60 for predicting no change"}}, "known_limit": "Against 12 measured cases on GaN and SiC, ten of this method's conduction edges were within about 0.8 eV, as often high as low. MgO's was about 3 eV too low, and that of an oxide of Al and Ti 1.5 eV too high. So a change in the barrier for electrons between insulators was no better than predicting none. Where our DFT code holds a lanthanide's 4f shell in the core, it uses pslibrary's PAW files with an added f projector. That projector was set by agreement with VASP, so a repeat in VASP isn't wholly independent.", "caveats": ["The learned potential treated Ho as Y. DFT has Ho with its 4f shell in the core, so the edges leave out any 4f levels.", "By our own rule, a cell is partly crystallised if its cations' strongest Bragg peak is over half a perfect crystal's. Glassy ones have 0.15 to 0.4 of it, and some lie between.", "The hybrid's gaps of these glasses can miss those of real films by about 2 eV either way. Silica's is 9.9 eV against a measured 8.9 (Afanas'ev and Stesmans, 2000), and MgO's barriers on GaN are 2.3 eV for holes and 0.1 for electrons, against a measured 1.2 and 2.8 (Supardan and colleagues, 2019)."], "against_photoemission": "This very pair wasn't compared. In the check's Ta₂O₅ on GaN, the insulator's conduction edge over the channel's valence edge is 0.78 eV above one group's measured value, and the barrier for holes is 0.44 eV above one group's measured value. This design may miss by another amount.", "percent_of_stacks_with_a_gap": 100.0, "channel_gap_ev": 3.154, "values": {"electron_barrier_ev": 1.377, "hole_barrier_ev": 1.236, "insulator_gap_ev": 5.766, "density_g_cm3": 7.581, "optical_permittivity": 3.875}, "standard_errors_of_sampling": {"electron_barrier_ev": 0.088, "hole_barrier_ev": 0.088, "insulator_gap_ev": 0.063, "density_g_cm3": 0.113, "optical_permittivity": 0.066}, "partly_crystallised_but_counted_with_the_rest": {"stacks": "0 of 10", "cells_of_the_glass": "0 of 6"}, "definitions": "The barrier for holes is the channel's valence edge less the insulator's, and that for electrons is the insulator's conduction edge less the channel's. By our own rule, the glass's valence edge passes over one filled level for every 20 anions, which in oxides usually puts it 0.2 to 0.7 eV under the highest, and with nitrogen can put it further. Its conduction edge passes over up to as many empty levels that are spread over fewer than ten atoms.", "run_times": ["r²SCAN and HSE06 on the channel's crystal in our DFT code (4 atoms): 11 s on 16 vCPUs (Intel Xeon).", "melt, quench and vibrations of the glass with PET-MAD, 6 runs (96 atoms): 1,197 to 1,975 s each on 4 vCPUs (AMD EPYC).", "r²SCAN relaxation of the glass in our DFT code, 6 runs (96 atoms): 202 to 640 s each on 16 vCPUs (AMD EPYC, Intel Xeon).", "levels of the glass in our DFT code, once with HSE06 and twice with dielectric-dependent PBE0, 6 runs (96 atoms): 179 to 404 s each on 16 vCPUs (AMD EPYC, Intel Xeon).", "melt and quench of the insulator on the channel with PET-MAD, 10 runs (273 atoms): 1,028 to 1,624 s each on 16 vCPUs (AMD EPYC).", "r²SCAN relaxation of the stack in our DFT code, 10 runs (363 atoms): 304 to 874 s each on 16 vCPUs (AMD EPYC, Intel Xeon)."]}